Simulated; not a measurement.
{"formula": "Ca3Pd2Ge3", "space_group": "Cmcm", "property": "electric field gradients and quadrupole couplings", "method": {"name": "r²SCAN", "program": "our DFT code", "known_error": "In our tests on 74 crystals, 83 quadrupole couplings of various elements lay typically 10% from the measured ones, and within 25% four times in five, though small ones can be far off."}, "notes": ["The gradients are for atoms at rest. Vzz is the tensor's principal value of largest size. A coupling is the size of eQVzz/h, for the isotope's tabulated quadrupole moment Q (Stone, IAEA, INDC(NDS)-0833, 2021). A site's number counts its element's sites in the structure's order.", "The gradient at Pd is what is left of large parts that cancel. In our repeats of gradients over 0.3 × 10²¹ V/m² that passed our other checks, our DFT code's and VASP's sizes differed by over a quarter at 3 of 36 sites of Pd and 12 of 55 of Pt."], "caution": "Some of these results are doubtful; see the notes after them.", "values": {"sites": {"Ca1": {"Vzz_1e21_V_per_m2": -1.07, "asymmetry": 0.42, "Vzz_axis": "along c (towards a neighbouring Ge)", "isotope": "43Ca", "quadrupole_coupling_size_MHz": 1.06, "highest_NQR_line_MHz": 0.223}, "Ca2": {"Vzz_1e21_V_per_m2": 0.8, "asymmetry": 0.21, "Vzz_axis": "at 53° to its shortest bond (to Ge)", "isotope": "43Ca", "quadrupole_coupling_size_MHz": 0.79, "highest_NQR_line_MHz": 0.169}, "Pd": {"Vzz_1e21_V_per_m2": 5.74, "asymmetry": 0.56, "isotope": "105Pd", "quadrupole_coupling_size_MHz": 91.6, "highest_NQR_line_MHz": 26.1}, "Ge1": {"Vzz_1e21_V_per_m2": 3.58, "asymmetry": 0.83, "isotope": "73Ge", "quadrupole_coupling_size_MHz": 17.0, "highest_NQR_line_MHz": 2.67}, "Ge2": {"Vzz_1e21_V_per_m2": -8.37, "asymmetry": 0.84, "isotope": "73Ge", "quadrupole_coupling_size_MHz": 39.7, "highest_NQR_line_MHz": 6.22}}}, "structure": {"cell": {"a": 4.391, "b": 10.611, "c": 14.514}, "sites": [["Ca", "4c", 0, 0.1317, 0.25], ["Ca", "8f", 0, 0.4127, 0.1125], ["Pd", "8f", 0, 0.2947, 0.5938], ["Ge", "4c", 0, 0.8311, 0.25], ["Ge", "8f", 0, 0.1156, 0.0361]], "relaxed_in": "r²SCAN", "starting_structure": "a calculated one from the Alexandria database"}, "ground_state": {"method": "r²SCAN", "program": "our DFT code", "energy_above_hull_meV_per_atom": 32, "magnetic_order": "none"}, "notes_on_the_results": {"notes": ["At Pd, Ge1 and Ge2, a coarser mesh of k-points may change the gradient by up to a quarter, or by 0.04 × 10²¹ V/m² where it is small.", "Where the asymmetry is near 1, Vzz's sign and axis say little."]}, "run_times": {"this_property": ["Our DFT code, r²SCAN single point with electric field gradients, 2 runs (16 atoms): 21 s (288 k-points) and 34 s (648 k-points) on 16 vCPUs (Intel Xeon)."]}}